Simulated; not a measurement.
{"formula": "Mo2O3(PO4)2", "space_group": "P2_1/m", "property": "orbital make-up of the electronic states", "method": {"name": "r²SCAN, with Löwdin's projections of the states", "program": "our DFT code", "known_error": "In our tests on 61 crystals, our DFT code and VASP agreed within 0.05 eV on a centre and 1 point on a share nine times in ten, but another choice of orbitals often changes a share by 10 to 60% of itself, and typically moves a centre by 0.1 eV, or by 0.3 for an early metal's d and 0.7 for a metal's p."}, "notes": ["Our DFT code projects the states on free atoms' orbitals, made orthogonal by Löwdin's method, and our own script averages over energy, so counts and shares are approximate.", "A shell's centre is the mean energy of the middle 80% of its filled states, over all its element's atoms, and its marks are the means around their 10% and 90% points. Its count includes its share of the bonds, so a formally empty shell has one too.", "What a shell has below the lowest energy that is counted, as in the 2s bands of N, O and F, is left out, so its count can be short.", "Energies are from the valence-band top, and states are counted down to −12 eV. A shell may have gaps between its marks, so its centre is a mean and needn't be a level. Weight in a distant band can pull a mark far out, and the centre too.", "The shares of the highest filled and the lowest empty state are means over any states that are degenerate with them. Those within 0.3 eV can differ, since a flatter band nearby can outweigh that state.", "The rest of the states lies in shells that aren't named, such as most elements' outer s, or in no orbital, as between the atoms. Most metals' empty p shells aren't projected on, so their neighbours' counts and shares take in part of that weight.", "The remaining notes are on the crystal's structure and ground state.", "The gap in r²SCAN is typically 20 to 30% too narrow, by our tests."], "caution": "The crystal's structure or ground state is in some doubt; see the notes after the results.", "structure": {"cell": {"a": 7.844, "b": 12.548, "c": 8.545, "beta": 108.11}, "sites": [["Mo", "2e", 0.1895, 0.25, 0.6599], ["Mo", "2e", 0.7651, 0.25, 0.3183], ["Mo", "4f", 0.2323, 0.0009, 0.1524], ["P", "2e", 0.1733, 0.25, 0.2527], ["P", "2e", 0.6369, 0.25, 0.9134], ["P", "4f", 0.3166, 0.0078, 0.7636], ["O", "2a", 0, 0, 0], ["O", "2e", 0.1321, 0.25, 0.8321], ["O", "2e", 0.2603, 0.25, 0.4362], ["O", "2e", 0.4555, 0.25, 0.7802], ["O", "2e", 0.5943, 0.25, 0.395], ["O", "2e", 0.6102, 0.25, 0.0849], ["O", "2e", 0.9564, 0.25, 0.5148], ["O", "2e", 0.9715, 0.25, 0.2013], ["O", "4f", 0.1784, 0.5241, 0.3226], ["O", "4f", 0.2155, 0.5963, 0.6963], ["O", "4f", 0.2161, 0.0971, 0.6453], ["O", "4f", 0.2372, 0.1524, 0.1711], ["O", "4f", 0.2571, 0.6512, 0.1048], ["O", "4f", 0.3173, 0.0296, 0.9358], ["O", "4f", 0.4951, -0.0003, 0.256]], "relaxed_in": "r²SCAN", "starting_structure": "a calculated one from the Materials Project"}, "values": {"filled_shells": {"Mo 4d": {"electrons_per_atom": 3.3, "centre_eV": -4.46, "lower_mark_eV": -7.3, "upper_mark_eV": -2.4}, "P 3p": {"electrons_per_atom": 1.0, "centre_eV": -5.16, "lower_mark_eV": -6.9, "upper_mark_eV": -2.1}, "O 2p": {"electrons_per_atom": 4.8, "centre_eV": -2.83, "lower_mark_eV": -6.5, "upper_mark_eV": -0.5}}, "shares_within_0.3_eV_of_the_valence_band_top_percent": {"O 2p": 97, "Mo 4d": 1, "the rest": 1}, "shares_within_0.3_eV_of_the_conduction_band_bottom_percent": {"Mo 4d": 69, "O 2p": 26, "P 3p": 2, "the rest": 3}, "shares_of_the_highest_filled_state_percent": {"O 2p": 99, "the rest": 1}, "shares_of_the_lowest_empty_state_percent": {"Mo 4d": 72, "O 2p": 22, "P 3p": 2, "the rest": 4}}, "ground_state": {"method": "r²SCAN", "program": "our DFT code", "energy_above_hull_meV_per_atom": 9, "magnetic_order": "none"}, "notes_on_the_results": {"notes": ["The remaining notes are on the crystal's structure and ground state.", "The crystal lies 9 meV per atom above another structure of this formula, one built by analogy with a form of W₂P₂O₁₁, in space group Pnma."]}, "run_times": {"this_property": ["Our DFT code, r²SCAN single point with density of states (60 atoms, 36 k-points, 280-point k-mesh for the density of states): 6.0 min on 16 vCPUs (Intel Xeon)."]}}